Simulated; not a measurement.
{"formula": "AlAsO4", "space_group": "C222_1", "property": "elastic stiffness", "method": {"name": "r²SCAN, from the stresses under strains of about 1% with the atoms relaxed, at 0 K", "program": "dft", "known_error": "In our tests of r²SCAN on semiconductors and insulators without moments, the bulk modulus was typically 6% from the measured one (167 crystals), and the shear modulus 4%, mostly too high (57)."}, "notes": ["The constants are the independent ones, in Voigt's notation, with x along a and y in the plane of a and b.", "The first three moduli are a polycrystal's, as Hill's means of Reuss's and Voigt's bounds, and they give the sound speeds and the Debye temperature. The hydrostatic bulk modulus is a single crystal's, in the limit of zero pressure. The minimum conductivity is Cahill's estimate of what vibrations alone would carry in the same solid fully disordered, at high temperature, and isn't the crystal's.", "An elastically stable crystal can still have unstable vibrations.", "The remaining notes are on the crystal's structure and ground state.", "The gap in r²SCAN is typically 20 to 30% too narrow, by our tests."], "caution": "The crystal's structure or ground state is in some doubt; see the notes after the results.", "values": {"bulk_modulus_GPa": 15.0, "shear_modulus_GPa": 25.4, "young_modulus_GPa": 48.8, "poisson_ratio": -0.04, "elastically_stable": true, "elastic_constants_GPa": {"C11": 35.9, "C12": 8.7, "C13": 1.8, "C22": 37.3, "C23": 2.5, "C33": 36.6, "C44": 45.0, "C55": 44.7, "C66": 19.6}, "density_g_per_cm3": 3.03, "hydrostatic_bulk_modulus_GPa": 15.0, "bulk_modulus_bounds_GPa": [15.0, 15.0], "shear_modulus_bounds_GPa": [22.5, 28.3], "universal_anisotropy_index": 1.3, "bulk_over_shear_modulus": 0.59, "young_moduli_along_x_y_z_GPa": [33.8, 35.1, 36.4], "linear_compressibilities_along_x_y_z_per_TPa": [21.7, 20.1, 24.9], "longitudinal_sound_speed_km_per_s": 4.02, "transverse_sound_speed_km_per_s": 2.9, "mean_sound_speed_km_per_s": 3.13, "debye_temperature_K": 377, "minimum_lattice_thermal_conductivity_W_per_m_K": 0.89}, "measured": ["Measured on AlAsO4 (low-quartz type, P3121): bulk modulus 36 GPa (single crystal, single-crystal X-ray diffraction in diamond-anvil cell).", "Measured on AlAsO4 (alarsite, P3121): density 3.32 g/cm³.", "Measured on AlAsO4 (trigonal, P3121): density 3.36 g/cm³ (293 K, X-ray density)."], "structure": {"cell": {"a": 7.155, "b": 7.163, "c": 7.096}, "sites": [["Al", "4a", 0.1836, 0, 0], ["As", "4b", 0, 0.3189, 0.25], ["O", "8c", 0.0416, 0.1904, 0.0574], ["O", "8c", 0.184, 0.4551, 0.2979]], "relaxed_in": "r²SCAN", "starting_structure": "a calculated one from the Alexandria database"}, "ground_state": {"method": "r²SCAN", "program": "dft", "energy_above_hull_meV_per_atom": 12, "magnetic_order": "none"}, "notes_on_the_results": {"notes": ["The remaining notes are on the crystal's structure and ground state.", "The crystal lies 12 meV per atom above another structure of this formula, a measured one (COD 9008401) in space group P3_221."]}, "run_times": {"this_property": ["r²SCAN relaxation in a fixed cell for the elastic constants, 6 runs (12 atoms, 96 k-points): from 6 s (5 steps) to 32 s (6 steps) on 16 vCPUs, summing to 82 s.", "r²SCAN relaxation in a fixed cell for the elastic constants (12 atoms, 96 k-points, 2 steps): 20 s on 4 vCPUs (Intel Xeon).", "Together these used 23 vCPU-minutes."]}}